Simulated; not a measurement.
{"formula": "Ti3Al", "space_group": "Pmmn", "property": "a calculation that gave no result", "of": {"calculation": "magnetocrystalline anisotropy", "settings": {"functional": "r2SCAN", "self-consistent": false}}, "method": {"name": "magnetocrystalline anisotropy, for the crystal as relaxed in r²SCAN", "program": "dft"}, "caution": "The crystal's structure or ground state is in some doubt; see the notes after the results.", "structure": {"origin_choice": 2, "cell": {"a": 4.642, "b": 5.589, "c": 5.149}, "sites": [["Ti", "2a", 0.25, 0.25, 0.1387], ["Ti", "4e", 0.25, 0.0024, 0.6524], ["Al", "2b", 0.25, 0.75, 0.1644]], "relaxed_in": "r²SCAN", "starting_structure": "a calculated one from the Open Quantum Materials Database"}, "ground_state": {"method": "r²SCAN", "program": "dft", "energy_above_hull_meV_per_atom": 13, "magnetic_order": "antiferromagnetic"}, "notes_on_the_results": {"notes": ["The anisotropy is not settled, since the spins' response to spin–orbit coupling could not be solved.", "The remaining notes are on the crystal's structure and ground state.", "The crystal lies 13 meV per atom above another structure of this formula, one from the Materials Project in space group P6_3/mmc.", "DFT often gives a metal weak moments that the real one lacks, so this one's may not be real."]}, "run_times": {"this_calculation": ["r²SCAN single point with force-theorem magnetic anisotropy, stopped by an error (8 atoms, 288 k-points, spin-polarised): 64 s on 16 vCPUs (AMD EPYC)."]}}